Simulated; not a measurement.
{"subject": "Diffusion of one Co adatom on Co(0001) under 3% of biaxial compression", "series": ["Adatoms on Co(0001) under 3% of biaxial compression, in which the adatom changes", "Co adatoms on Co(0001), under strain, in which the biaxial strain changes"], "substrate": "The cell has Co₆₄ and one adatom, in 9.76 × 9.76 Å at 60°, and is 22.0 Å high. It was cut from the hcp crystal (a = 2.516 Å in RPBE, and r²SCAN+rVV10's c/a of 1.626), with close-packed rows along x, and its lowest 32 atoms are held. In RPBE the slab's moments of over 0.3 μB are all parallel. The clean slab was relaxed in each semilocal method, also from one random shake, which found nothing lower by over 0.02 eV. No other reconstruction was tried, whatever the real face does.", "method": {"RPBE": "Plane-wave PAW in the DFT code, with a cutoff of 420 eV (the middle of a smooth one), 3 × 3 k-points centred on Γ, Gaussian smearing of 0.15 eV extrapolated to zero, and a dipole correction. Spin is collinear, with a free moment. Each site and saddle is converged to 0.03 eV/Å on DFT's own forces, and each saddle's DFT curvature along its path is negative or nearly zero, unless a doubt says otherwise. Forces had an SCF tolerance of 1e-6 eV an atom, which is looser than the default. Each energy had the default, and the program's search for lower electronic states. In a magnetic slab that search keeps the order of the slab's moments.", "r²SCAN+rVV10": "Converged in the same way at its own lattice constant (-2.1%), with a cutoff of 510 eV. RPBE's points didn't give its barriers, so it had a search of its own, from those paths.", "search": "The learned potential PET-OMat-S v1.0.0, corrected to this case's 12 RPBE points, proposed the structures. From 6 unlike places it found 2 sites and traced 2 paths between sites, and 4 exchanges with one surface atom, of which DFT followed the lowest if it came within about 0.6 eV of the hops. Every energy here is DFT's, but which sites a saddle joins, and the stability of each point in other directions, rest on that corrected potential.", "left_out": "The energies have no zero-point or thermal part, and no spin–orbit coupling. The cell is neutral, and the surface has no defects but those named."}, "known_errors": ["No measurement on a strained, capped, alloyed or partly covered metal was compared. Against 87 measured barriers on flat faces, mostly of metals, r²SCAN+rVV10's median error is 26% (0.08 eV), more often too high than too low, which misses our mark of 20%. Between cases that share an adatom or a substrate and differ by over 0.1 eV, it has the right order in 169 of 186 pairs, with a mean error of 47% of the mean difference. The measurements have errors too, and those of different laboratories sometimes differ severalfold. On the 67 that all three have, the median errors are 25% in r²SCAN+rVV10, 26% in PBEsol and 19% in RPBE.", "Against 26 measured adsorption energies of metal atoms, nearly all on metals, r²SCAN+rVV10's median error is 26% (0.53 eV; always guessing the measured median gives 15%), and it binds too strongly in 21. That misses our mark of 10%.", "A harder search from other starts, begun on another potential, was made for 24 random cases of this sort. It changed none of 31 barriers by over 0.03 eV, and 2 more had a value in only one of the searches. Rearranged structures are only met by chance, and it met one over 0.1 eV below the usual search's lowest in 1 of those cases. In one its lowest site was 1.6 eV (20%) higher.", "In 15 random cases on flat metals, two more layers with a finer k-mesh and more vacuum changed barriers by a mean of 0.01 eV (2% of their mean size) and at most 0.03 eV, and adsorption energies by a mean of 0.04 eV (1% or less of their mean size) and at most 0.14 eV. In 1 case the larger cell gave no barrier. In one more the two cells' lowest sites were unlike structures, 2.8 eV apart.", "In 11 random cases on flat metals, a wider cell changed barriers by a mean of 0.01 eV (3% of their mean size) and at most 0.07 eV, and adsorption energies by a mean of 0.04 eV (1% of their mean size) and at most 0.11 eV. In one more the two cells' lowest sites were unlike structures, 1.1 eV apart."], "meanings": "An adsorption energy is from the clean slab and the free atom, and is negative where the atom binds. A barrier for hopping is the highest saddle on the lowest route that was found from the adatom's lowest site to a copy of it, less that site's energy. A structure counts as rearranged, and not as a site, if an atom of the slab has left its place, or if the adatom lies over 2 Å below where it would touch the slab from above (by covalent radii).", "energies_eV": {"barrier for hopping, in the easiest direction": {"RPBE": 0.11, "r²SCAN+rVV10": 0.048}, "adsorption energy": {"RPBE": -3.277, "r²SCAN+rVV10": -3.902}}, "rates_per_second": {"about": "At 25, 100, 250 and 400 °C, for crossing one copy of that saddle from the site that its barrier counts from, by transition-state theory with no tunnelling or recrossing. Every method takes RPBE's prefactors, which treat the adatom alone, on a held slab, as a quantum harmonic oscillator. The prefactors haven't been checked against measurements, and an error of 0.1 eV in a barrier changes a rate 49-fold at 25 °C and 5.6-fold at 400 °C.", "hopping, in the easiest direction": {"prefactor": "2.5e12, 2.5e12, 2.5e12, 2.5e12 (from vibrations of 3.1, 3.1 and 6.8 THz at the site, and 3.9 and 6.7 THz across the saddle)", "RPBE": "3.5e10, 8.2e10, 2.2e11, 3.7e11", "r²SCAN+rVV10": "3.9e11, 5.6e11, 8.6e11, 1.1e12"}}, "routes_in_RPBE": {"barrier for hopping, in the easiest direction": "Routes of this height span the whole plane. On the corrected potential one of them has 2 moves, of 1.4 and 1.4 Å, and advances by (-2.4, 0.0) Å."}, "sites_and_saddles_in_RPBE": {"lowest site": {"place": "an hcp hollow (above an atom of the second layer)", "nearest_neighbours_A": "3 Co at 2.28", "height_over_the_clean_slab's_outermost_atom_A": 1.78, "most_displaced_atom_of_the_slab": "Co, by 0.05 Å", "adatom's_Bader_charge_e": 0.1, "adatom's_Hirshfeld_moment_muB_along_the_top_layer's": 2.16, "change_in_the_work_function_eV": -0.6, "atoms_around_the_adatom_A": "Co 0.00 0.00 0.00; Co -1.26 -0.73 -1.75; Co 1.26 -0.73 -1.75; Co 0.00 1.46 -1.75; Co -2.43 1.41 -1.76; Co 0.00 -2.81 -1.76; Co 2.44 1.41 -1.76; Co 0.00 0.00 -3.77; Co -2.44 -2.82 -1.79; Co -3.66 -0.71 -1.79; Co -1.22 3.53 -1.79; Co 2.45 -2.82 -1.79; Co 1.22 3.53 -1.79; Co 3.67 -0.71 -1.79"}, "saddle of the hop": {"energy_over_the_lowest_site_eV": 0.11, "place": "a bridge", "nearest_neighbours_A": "2 Co at 2.23, 1 Co at 2.55", "height_over_the_clean_slab's_outermost_atom_A": 1.79, "most_displaced_atom_of_the_slab": "Co, by 0.12 Å", "adatom's_Bader_charge_e": 0.1, "adatom's_Hirshfeld_moment_muB_along_the_top_layer's": 2.18, "change_in_the_work_function_eV": -0.62, "adatom's_rough_share_of_the_motion_along_the_path": 0.95, "atoms_around_the_adatom_A": "Co 0.00 0.00 0.00; Co 0.79 1.03 -1.82; Co -0.50 -1.20 -1.82; Co -1.66 0.96 -1.67; Co 1.95 -1.13 -1.70; Co -0.47 3.10 -1.79; Co -2.92 -1.14 -1.79; Co 3.20 0.98 -1.79; Co 0.75 -3.26 -1.79; Co 0.75 -0.44 -3.80; Co 1.97 3.10 -1.81; Co -1.70 -3.26 -1.81; Co -0.48 1.68 -3.80; Co -1.69 -0.43 -3.80"}, "other site 1": {"energy_over_the_lowest_site_eV": 0.083, "place": "an fcc hollow (above no atom of the second layer)", "nearest_neighbours_A": "3 Co at 2.29", "height_over_the_clean_slab's_outermost_atom_A": 1.81, "most_displaced_atom_of_the_slab": "Co, by 0.05 Å", "adatom's_Bader_charge_e": 0.1, "adatom's_Hirshfeld_moment_muB_along_the_top_layer's": 2.17, "change_in_the_work_function_eV": -0.63, "atoms_around_the_adatom_A": "Co 0.00 0.00 0.00; Co 1.25 0.72 -1.78; Co 0.00 -1.44 -1.78; Co -1.25 0.72 -1.78; Co 2.44 -1.41 -1.79; Co 0.00 2.82 -1.79; Co -2.44 -1.41 -1.79; Co 1.22 -0.70 -3.81; Co 0.00 1.41 -3.81; Co -1.22 -0.70 -3.81; Co 3.66 0.70 -1.82; Co 2.44 2.82 -1.82; Co 1.22 -3.53 -1.82; Co -1.23 -3.53 -1.82; Co -2.44 2.82 -1.82; Co -3.67 0.70 -1.82"}}, "in_the_other_searches": {"r²SCAN+rVV10": {"lowest site": {"place": "an fcc hollow (above no atom of the second layer)", "nearest_neighbours_A": "3 Co at 2.27", "size_of_the_adatom's_moment_muB": 2.34}, "saddle of the easiest hop": {"place": "0.3 Å from a bridge", "nearest_neighbours_A": "2 Co at 2.21, 1 Co at 2.44", "size_of_the_adatom's_moment_muB": 2.36}}}, "clean_surface": {"work_function_eV": {"RPBE": 4.9, "r²SCAN+rVV10": 5.22}, "top_layer's_d_band_centre_from_the_Fermi_level_eV": {"RPBE": {"Co": -1.43}}, "largest_Hirshfeld_moment_of_an_atom_muB": {"RPBE": 1.69, "r²SCAN+rVV10": 1.81}}, "free_atom": {"moment_muB": {"RPBE": 3.0, "r²SCAN+rVV10": 3.0}}, "run_times": ["r²SCAN+rVV10 relaxation of a bulk metal in the DFT code (2 atoms): 14 s on 8 vCPUs (AMD EPYC).", "r²SCAN+rVV10 relaxation of a clean slab (64 atoms): 282 s on 16 vCPUs (AMD EPYC).", "RPBE relaxation of a bulk metal in the DFT code (2 atoms): 13 s on 8 vCPUs (AMD EPYC).", "RPBE relaxation of a clean slab, 2 runs (64 atoms): 45 to 402 s each on 16 vCPUs (Intel Xeon, Intel Xeon 6975P-C).", "search for sites and paths on the learned potential PET-OMat-S v1.0.0 (65 atoms): 232 s on 8 vCPUs (AMD EPYC).", "RPBE single points that steer the search in the DFT code, 3 runs (65 atoms): 92 to 298 s each on 16 vCPUs (Intel Xeon, Intel Xeon 6975P-C).", "search for sites and paths on the learned potential PET-OMat-S v1.0.0, corrected to the DFT points so far, 4 runs (65 atoms): 81 to 226 s each on 8 vCPUs (AMD EPYC, Intel Xeon).", "RPBE points that settle a minimum, and its search for lower states, in the DFT code, 2 runs (65 atoms): 198 to 415 s each on 16 vCPUs (AMD EPYC, Intel Xeon).", "RPBE points that settle a saddle, and its search for lower states, in the DFT code (65 atoms): 196 s on 16 vCPUs (AMD EPYC).", "RPBE single point of a clean slab, with the search for lower states, in the DFT code (64 atoms): 152 s on 16 vCPUs (AMD EPYC).", "RPBE states of a free atom in the DFT code (1 atoms): 30 s on 8 vCPUs (AMD EPYC).", "RPBE single points for the adatom's vibrations in the DFT code, 2 runs (65 atoms): 234 to 251 s each on 16 vCPUs (AMD EPYC).", "r²SCAN+rVV10 single point of a clean slab, with the search for lower states, in the DFT code (64 atoms): 862 s on 16 vCPUs (Intel Xeon).", "r²SCAN+rVV10 states of a free atom in the DFT code (1 atoms): 152 s on 8 vCPUs (AMD EPYC).", "r²SCAN+rVV10 points that settle a minimum, and its search for lower states, in the DFT code, 2 runs (65 atoms): 377 to 853 s each on 16 vCPUs (AMD EPYC, Intel Xeon).", "r²SCAN+rVV10 points that settle a saddle, and its search for lower states, in the DFT code (65 atoms): 2,280 s on 16 vCPUs (Intel Xeon).", "r²SCAN+rVV10 single points that steer the search in the DFT code (65 atoms): 78 s on 16 vCPUs (AMD EPYC)."]}